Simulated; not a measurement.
{"formula": "ScMn2Al4", "space_group": "I4/mmm", "property": "magnetocrystalline anisotropy and orbital moments", "method": {"name": "r²SCAN with spin–orbit coupling, in the projected form, by second variation, summed by tetrahedra", "program": "dft", "known_error": "On 20 ferromagnetic metals in our tests, given their measured structures and orders, it had the measured easy direction for 16 and the anisotropy constant within a factor of two for 10, but another order can reverse its sign. r²SCAN has no unique form for spins that can tilt. On 60 random magnets with small cells, in the DFT code but with smearing, older PAW data and coarser k-meshes, the spin–orbit part in its multicollinear form, which we trust less, differed from the projected form's by a median of 21%, and had the other sign for 6. In the projected form, second variation came within 10% of self-consistent runs for 56 of the 58 of those that had both."}, "notes": ["These values belong to the calculated collinear order, which may well not be the real one, and another order would have others.", "The anisotropy is for 0 K, and includes the dipolar energy. We haven't tested the orbital moments against measurements.", "The remaining notes are on the crystal's structure and ground state.", "r²SCAN can give a metal moments that are too large, or that the real one lacks, and can choose the wrong order."], "caution": "The crystal's structure or ground state is in some doubt; see the notes after the results.", "values": {"anisotropy_constant_MJ_per_m3": 0.054, "anisotropy_energy_meV_per_magnetic_atom": 0.018, "easy_axis": "[1 −1 0]", "hard_axis": "c", "direction_is_clear_of_the_k_point_error": true, "orbital_moments_μB": {"spins along [1 −1 0]": {"Mn": 0.017}, "spins along [110]": {"Mn": 0.015}}}, "structure": {"cell": {"a": 6.534, "c": 5.134}, "sites": [["Sc", "2a", 0, 0, 0], ["Mn", "4d", 0, 0.5, 0.25], ["Al", "8h", 0.3022, 0.3022, 0]], "relaxed_in": "r²SCAN", "starting_structure": "a calculated one from the Alexandria database"}, "ground_state": {"method": "r²SCAN", "program": "dft", "energy_above_hull_meV_per_atom": 57, "magnetic_order": "antiferromagnetic"}, "notes_on_the_results": {"notes": ["In the calculated order, spins are parallel out to 2.57 Å, and opposed in half of the Mn–Mn pairs at 4.62 Å and in none at 5.13 Å. The real crystal's pattern can be another.", "Spin–orbit coupling is added to the collinear state by second variation. In r²SCAN the spin moments within atomic spheres are Mn ±3.00; Al ±0.07 and 0.00 μB.", "The easiest direction is [1 −1 0]. Spins along [110] cost 0.0183 meV per magnetic atom more, and along c, the hardest, 0.0411. The barrier between the first two is K = 0.054 MJ/m³, to within about 0.003 from the k-points and how they are summed. The order has less symmetry than the crystal, and this is for the domain whose spins are reversed by the shortest step along [1 −1 1] and kept by that along [111].", "In meV per magnetic atom, the energy along [110] less that along [1 −1 0] is made of +0.068 from spin–orbit coupling in second variation with smearing, +0.002 from removing the smearing and −0.052 from the dipolar fields between the atoms (without a sample's shape). Half the change in each element's spin–orbit energy is Sc +0.002, Mn +0.065, Al +0.002. That splits what two elements cause together equally between them, and would add up to the first part if second order were exact.", "Orbital moments are means over a site's atoms, projected on orthogonalised (Löwdin) atomic orbitals, in second variation, and positive where parallel to the atom's spin.", "The dipolar part is summed over the spin density of the run without spin–orbit coupling. It leaves out each atom's field on itself, taking an atom to be all the points that lie nearest to it. With touching spheres as the atoms, it would be −0.053 meV per magnetic atom, in place of −0.052.", "In its projected form, r²SCAN sees the spin density only along the direction that is being tested, so a tilt of the spins away from that direction has no exchange field.", "The finest k-mesh has 1,536 points. The directions' energies are summed on it by tetrahedra, which have no smearing but converge more slowly with the k-mesh. The density, the spin and orbital moments and the elements' shares have a Gaussian smearing of 0.1 eV. The PAW data and the cutoff, of 528 eV, are the defaults of the DFT code.", "The remaining notes are on the crystal's structure and ground state.", "The crystal's relaxation began in space group Immm with 7 atoms in the primitive cell, and ended within 0.03 Å of the higher symmetry of space group I4/mmm.", "In its magnetic order, a distortion strains the crystal by up to 0.4% and shifts atoms by up to 0.01 Å, which is averaged out in the structure that is given."]}, "run_times": {"this_property": ["r²SCAN single point (14 atoms, 192 k-points, spin-polarised): 41 s on 4 vCPUs (Intel Xeon).", "NumPy and SciPy, dipolar sum over the spin density: 13 s on 4 vCPUs (Intel Xeon).", "r²SCAN single point with force-theorem magnetic anisotropy, continued from the converged state, 2 runs (14 atoms, 192 k-points, spin-polarised): 2.5 min and 6.5 min (1,536-point k-mesh for the non-self-consistent bands) on 4 vCPUs (Intel Xeon).", "Together these used 40 vCPU-minutes."]}}